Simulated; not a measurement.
{"material": "amorphous SiO₂/largely crystalline HfO₂ with an oxide layer of 50% Sm and 50% V", "family": "dipole layers between amorphous silica and largely crystalline hafnia", "design": {"dopant": "Sm", "codopant": "V", "share": 50}, "added_cations_1e14_per_cm2": {"Sm": 3.63, "V": 3.63}, "method": "Learned potentials made this structure. NEP89 quenched the two films, and PET-MAD relaxed them, and then, with every mass set to 25 u, melted the middle of the stack at 5000 K, held it at 3200 K for 4.5 ps, cooled it to 1400 K in 9 ps and then to 100 K, and relaxed it. r²SCAN in our DFT code at 500 eV (PAW, Γ point, dipole correction) then relaxed it for up to 12 steps, towards 0.12 eV/Å. Atoms tagged 0 stayed where the potentials put them, and those tagged 2 moved as one body. The undoped stacks' and crystalline oxides' values were calculated beforehand in our DFT code, with the same PAW files. A threshold shift is the vacuum step of a blank, which is the same stack with a layer of HfO₂, less this stack's. The learned potential is poor for open 4f shells, so it melted Y in place of Sm, and only the DFT relaxation tells the two apart. There Sm is trivalent, with its 4f electrons held in the core, so their levels are left out of the gap.", "check_against_measurements": "This method missed its check: for six elements, differences between mean shifts were 0.32 V off, where 0.25 was allowed and predicting no change gives 0.44. That supports a large change's direction, and not its size. The other quantities are unchecked. No measured shift was compared for Sm. No measured shift was compared for V.", "limits": "There is no silicon channel, gate metal or fixed charge, and the layer was put at the interface by hand. The potentials have no explicit long-range electrostatics. PET-MAD's energies favour large dipoles more than r²SCAN's do, so it probably exaggerates differences between layers. The slab's free faces can set its gap. The melt's height is fixed by an assumed volume for each oxide, which the added thickness mostly repeats.", "note": "This is one small glass. Its step scatters from glass to glass by 0.6 to 1.2 V, depending on the layer, so only the mean of many is a prediction. A state's shares are as our DFT code divides it among the atoms, and another division would give other shares.", "caution": "Some of these results are doubtful; see the notes after them.", "zero_of_the_shifts": "The blank only adds HfO₂ to HfO₂, which should shift nothing, yet its vacuum step lies 0.26 ± 0.05 V from that of the stack with no layer, for an unknown cause. So the zero of these shifts is unsure by about that much, and those from the blank were mostly more negative than the measured ones. This layer's mean shift is negative from the blank and positive from the stack with no layer, so the calculation doesn't show which way it moves a threshold.", "threshold_shift_of_all_cells_V": {"mean": -0.241, "standard_error": 0.066, "cells": 127, "mean_from_the_stack_with_no_layer": 0.026}, "r2SCAN": {"vacuum_step_hafnia_less_silica_eV": -0.56, "slab_gap_eV": 2.451, "highest_filled_state_shares": {"O": 0.94, "Si": 0.0, "Hf": 0.04, "Sm": 0.01, "V": 0.0}, "lowest_empty_state_shares": {"O": 0.25, "Si": 0.0, "Hf": 0.01, "Sm": 0.02, "V": 0.71}, "threshold_shift_V": -1.335, "largest_force_left_eV_per_angstrom": 0.082, "dopants": {"Sm": {"effective_coordination_number": 5.08, "oxygen_bond_angstrom": 2.304, "share_of_its_oxygens_on_Si": 0.53, "share_of_its_oxygens_on_Hf": 0.24}, "V": {"effective_coordination_number": 3.72, "oxygen_bond_angstrom": 1.714, "share_of_its_oxygens_on_Si": 0.12, "share_of_its_oxygens_on_Hf": 0.5}}, "Si_O_Si_bridges": 43, "oxygens_on_one_Si": 10, "O_O_bonds": 0}, "structure_from_the_learned_potentials": {"cell_angstrom": [10.5, 10.5, 30.0], "elements": "O O O O Si Si O Si Si Si Si O O Si O O O O Si O O O Si O O O Si Si O Si Si Si Si O O O O Si O O O Si O Si O O O O Si O O O O O O Si Si O Si O O O O O Si O O O O Si O O Hf O O O O O O O O O O O O O O Hf O Hf O Hf O O Hf O O O O O Hf Hf O Hf O O O O O Hf O Hf Hf Hf O Hf O Hf O Hf O O O O O O Hf Hf Hf O Hf O O O Hf Hf Hf O O O O Hf Hf O O O Sm Sm O O Sm O Sm O O O O O V O V V O O O V O O", "tags": "111001101011111101001001001001000101011101111011100000110100111010100101112111121122211222112212121121212222222112221212121211122212112121121112111111111111111111111111", "positions_angstrom": [[1.303, 3.484, 10.694], [0.97, 8.899, 14.543], [1.749, 4.691, 17.576], [1.158, 9.436, 7.444], [10.282, 9.322, 8.25], [7.6, 6.796, 11.993], [3.468, 2.29, 11.734], [3.871, 9.848, 6.758], [1.093, 3.72, 16.434], [7.702, 5.45, 6.71], [3.474, 0.402, 9.561], [3.784, 6.726, 10.891], [0.605, 6.223, 14.208], [1.682, 7.445, 14.472], [5.23, 5.906, 13.926], [1.688, 2.25, 16.966], [6.388, 6.367, 6.51], [3.032, 9.654, 17.087], [8.786, 3.986, 9.103], [4.925, 8.612, 6.588], [10.191, 4.802, 9.154], [4.45, 1.598, 9.08], [5.206, 7.167, 7.271], [8.141, 0.112, 11.457], [5.641, 7.363, 8.836], [8.546, 9.056, 5.67], [2.522, 6.366, 11.832], [4.771, 2.083, 7.566], [7.656, 3.997, 5.975], [1.077, 4.868, 9.914], [1.164, 9.407, 5.832], [3.706, 4.853, 8.166], [9.131, 0.048, 6.073], [4.847, 4.941, 9.342], [3.899, 6.18, 7.231], [8.541, 3.526, 10.614], [9.299, 10.493, 7.703], [8.841, 3.863, 12.206], [5.884, 1.192, 12.396], [6.294, 6.366, 11.174], [9.624, 7.906, 7.79], [9.152, 9.348, 11.13], [1.202, 6.196, 10.868], [7.49, 1.045, 12.677], [3.899, 10.348, 11.09], [0.422, 7.996, 5.424], [2.026, 1.078, 9.844], [8.303, 5.389, 12.377], [5.156, 6.375, 10.065], [3.931, 3.467, 7.335], [6.352, 2.299, 7.434], [4.395, 0.877, 6.523], [0.125, 0.099, 5.367], [2.744, 9.601, 5.574], [7.769, 0.258, 14.079], [1.915, 2.094, 11.17], [9.46, 7.758, 6.154], [10.139, 9.248, 12.392], [7.792, 2.586, 6.781], [8.871, 6.288, 5.934], [7.422, 7.559, 13.446], [8.109, 2.556, 12.845], [8.365, 7.912, 11.075], [8.246, 1.367, 5.791], [4.291, 1.0, 12.312], [8.867, 2.793, 7.992], [1.656, 3.835, 14.889], [2.251, 5.004, 8.865], [7.91, 5.144, 8.315], [1.069, 4.719, 13.675], [3.472, 9.816, 8.346], [10.17, 9.466, 9.859], [2.16, 2.59, 19.019], [4.59, 5.879, 17.08], [1.467, 9.502, 24.63], [2.687, 7.177, 15.64], [7.625, 1.9, 16.931], [3.553, 0.464, 13.665], [8.643, 4.004, 18.858], [6.709, 6.004, 24.633], [3.138, 9.607, 20.779], [5.672, 6.149, 20.455], [1.781, 7.752, 22.814], [9.524, 9.507, 24.581], [9.521, 6.011, 24.588], [1.047, 1.316, 12.246], [0.924, 1.058, 19.524], [5.562, 0.754, 24.202], [4.312, 4.261, 22.62], [8.154, 6.007, 23.111], [6.019, 0.786, 19.01], [4.447, 7.748, 20.417], [4.311, 0.754, 22.616], [7.037, 4.256, 22.818], [6.955, 9.51, 19.284], [7.036, 0.755, 22.817], [3.182, 5.941, 20.928], [4.267, 6.014, 24.579], [8.397, 6.032, 21.007], [9.32, 7.675, 16.209], [5.566, 4.256, 24.205], [4.615, 0.848, 20.501], [7.036, 7.756, 22.82], [4.848, 4.41, 20.659], [1.785, 0.754, 22.813], [9.564, 0.755, 22.627], [9.523, 2.505, 24.582], [6.71, 9.506, 24.633], [1.782, 4.258, 22.808], [2.899, 9.503, 23.097], [4.268, 9.506, 24.57], [9.796, 0.466, 20.566], [2.026, 9.771, 19.022], [0.319, 0.754, 24.208], [9.563, 4.258, 22.628], [5.561, 7.755, 24.206], [8.544, 0.589, 19.062], [0.32, 4.254, 24.209], [5.332, 8.304, 18.619], [0.317, 7.752, 24.212], [8.382, 9.414, 20.997], [1.466, 6.0, 24.632], [5.649, 9.469, 20.844], [1.466, 2.507, 24.625], [5.436, 8.103, 15.586], [3.239, 2.461, 20.946], [7.42, 2.375, 19.132], [2.902, 6.005, 23.1], [8.152, 9.506, 23.11], [4.269, 2.506, 24.57], [9.634, 4.482, 20.531], [6.71, 2.505, 24.629], [5.93, 2.673, 20.618], [0.544, 6.16, 21.029], [8.154, 2.505, 23.108], [9.665, 7.591, 20.466], [2.901, 2.507, 23.095], [8.517, 8.201, 18.751], [8.729, 2.475, 20.905], [9.564, 7.752, 22.627], [10.259, 6.27, 18.808], [1.705, 5.81, 19.376], [4.034, 7.891, 16.994], [4.311, 7.754, 22.618], [2.403, 5.031, 12.752], [7.183, 5.828, 15.793], [9.18, 8.896, 14.317], [3.523, 1.02, 16.016], [3.388, 0.938, 18.829], [0.436, 9.221, 20.389], [8.846, 5.486, 17.216], [10.332, 4.019, 12.867], [1.739, 9.876, 12.695], [3.684, 4.127, 19.0], [0.366, 9.239, 17.821], [7.3, 9.676, 17.162], [10.033, 4.024, 16.316], [4.303, 3.079, 16.403], [6.255, 6.794, 14.762], [6.187, 3.933, 18.262], [9.308, 9.018, 17.267], [4.72, 4.266, 17.499], [5.664, 0.644, 15.73], [2.384, 7.616, 12.898], [2.766, 7.621, 18.903], [7.303, 0.542, 16.047], [9.26, 10.268, 16.002], [0.979, 3.873, 19.978]]}, "structure_after_r2SCAN": {"cell_angstrom": [10.5, 10.5, 30.0], "elements": "O O O O Si Si O Si Si Si Si O O Si O O O O Si O O O Si O O O Si Si O Si Si Si Si O O O O Si O O O Si O Si O O O O Si O O O O O O Si Si O Si O O O O O Si O O O O Si O O Hf O O O O O O O O O O O O O O Hf O Hf O Hf O O Hf O O O O O Hf Hf O Hf O O O O O Hf O Hf Hf Hf O Hf O Hf O Hf O O O O O O Hf Hf Hf O Hf O O O Hf Hf Hf O O O O Hf Hf O O O Sm Sm O O Sm O Sm O O O O O V O V V O O O V O O", "tags": "111001101011111101001001001001000101011101111011100000110100111010100101112111121122211222112212121121212222222112221212121211122212112121121112111111111111111111111111", "positions_angstrom": [[1.384, 3.362, 10.623], [1.061, 8.719, 14.504], [1.781, 4.701, 17.434], [1.158, 9.436, 7.444], [10.282, 9.322, 8.25], [7.635, 6.684, 11.95], [3.534, 2.177, 11.746], [3.871, 9.848, 6.758], [1.11, 3.582, 16.466], [7.702, 5.45, 6.71], [3.538, 0.364, 9.58], [3.856, 6.601, 10.92], [0.626, 6.066, 14.148], [1.739, 7.248, 14.468], [5.146, 5.723, 13.747], [1.716, 2.131, 17.055], [6.388, 6.367, 6.51], [3.02, 9.279, 17.121], [8.786, 3.986, 9.103], [4.925, 8.612, 6.588], [10.199, 4.778, 9.22], [4.45, 1.598, 9.08], [5.206, 7.167, 7.271], [8.171, 0.033, 11.459], [5.641, 7.363, 8.836], [8.546, 9.056, 5.67], [2.629, 6.17, 11.889], [4.771, 2.083, 7.566], [7.656, 3.997, 5.975], [1.112, 4.791, 9.944], [1.164, 9.407, 5.832], [3.706, 4.853, 8.166], [9.131, 0.048, 6.073], [4.885, 4.901, 9.291], [3.899, 6.18, 7.231], [8.512, 3.476, 10.594], [9.299, 10.493, 7.703], [8.87, 3.767, 12.185], [5.952, 1.115, 12.425], [6.392, 6.205, 11.075], [9.624, 7.906, 7.79], [9.166, 9.271, 11.122], [1.282, 6.074, 10.943], [7.549, 0.946, 12.708], [4.062, 10.267, 11.042], [0.422, 7.996, 5.424], [2.062, 0.917, 9.952], [8.378, 5.31, 12.378], [5.202, 6.313, 10.039], [3.931, 3.467, 7.335], [6.352, 2.299, 7.434], [4.395, 0.877, 6.523], [0.125, 0.099, 5.367], [2.744, 9.601, 5.574], [7.828, 0.131, 14.09], [1.966, 2.007, 11.227], [9.46, 7.758, 6.154], [10.167, 9.138, 12.357], [7.792, 2.586, 6.781], [8.871, 6.288, 5.934], [7.329, 7.419, 13.383], [8.161, 2.459, 12.841], [8.396, 7.825, 11.058], [8.246, 1.367, 5.791], [4.376, 0.887, 12.304], [8.867, 2.793, 7.992], [1.606, 3.634, 14.885], [2.251, 5.004, 8.865], [7.91, 5.144, 8.315], [1.094, 4.546, 13.666], [3.472, 9.816, 8.346], [10.187, 9.433, 9.856], [2.14, 2.141, 19.123], [4.64, 5.535, 17.044], [1.442, 9.103, 24.645], [2.682, 6.882, 15.654], [7.59, 1.587, 16.981], [3.625, 0.284, 13.61], [8.605, 3.618, 18.918], [6.684, 5.605, 24.647], [3.111, 9.219, 20.818], [5.634, 5.734, 20.448], [1.756, 7.353, 22.828], [9.499, 9.108, 24.595], [9.496, 5.612, 24.602], [1.104, 1.264, 12.324], [0.892, 0.648, 19.568], [5.537, 0.355, 24.216], [4.286, 3.862, 22.635], [8.128, 5.608, 23.126], [5.996, 0.397, 19.033], [4.434, 7.34, 20.438], [4.286, 0.355, 22.63], [7.012, 3.857, 22.832], [6.924, 9.124, 19.287], [7.011, 0.356, 22.831], [3.148, 5.536, 20.919], [4.242, 5.615, 24.593], [8.368, 5.634, 21.013], [9.314, 7.393, 16.227], [5.54, 3.857, 24.219], [4.604, 0.44, 20.522], [7.01, 7.357, 22.834], [4.763, 4.017, 20.65], [1.759, 0.355, 22.828], [9.538, 0.357, 22.641], [9.498, 2.106, 24.596], [6.685, 9.107, 24.648], [1.757, 3.859, 22.822], [2.874, 9.104, 23.112], [4.243, 9.108, 24.585], [9.75, 0.061, 20.582], [2.004, 9.354, 19.063], [0.294, 0.355, 24.222], [9.538, 3.859, 22.642], [5.536, 7.356, 24.22], [8.528, 0.202, 19.06], [0.294, 3.856, 24.223], [5.345, 7.89, 18.634], [0.292, 7.354, 24.226], [8.347, 9.022, 21.002], [1.44, 5.602, 24.646], [5.622, 9.074, 20.855], [1.441, 2.109, 24.639], [5.382, 7.82, 15.566], [3.204, 2.083, 20.965], [7.398, 2.0, 19.162], [2.877, 5.607, 23.114], [8.126, 9.107, 23.124], [4.244, 2.108, 24.584], [9.626, 4.095, 20.567], [6.685, 2.106, 24.643], [5.874, 2.297, 20.614], [0.496, 5.761, 21.031], [8.129, 2.106, 23.122], [9.623, 7.2, 20.479], [2.876, 2.108, 23.11], [8.472, 7.814, 18.738], [8.704, 2.059, 20.925], [9.539, 7.354, 22.642], [10.223, 5.96, 18.813], [1.656, 5.485, 19.327], [4.032, 7.537, 17.015], [4.286, 7.355, 22.632], [2.46, 4.813, 12.766], [7.138, 5.55, 15.575], [9.205, 8.646, 14.31], [3.484, 0.699, 15.998], [3.371, 0.521, 18.855], [0.406, 8.815, 20.406], [8.666, 5.191, 17.271], [10.379, 3.885, 12.794], [1.813, 9.704, 12.554], [3.639, 3.707, 18.934], [0.338, 8.909, 17.848], [7.298, 9.336, 17.156], [10.026, 3.785, 16.393], [4.345, 2.796, 16.302], [6.171, 6.561, 14.644], [6.174, 3.582, 18.239], [9.269, 8.712, 17.3], [4.704, 3.921, 17.472], [5.678, 0.293, 15.715], [2.516, 7.405, 12.952], [2.778, 7.272, 18.932], [7.312, 0.246, 16.063], [9.252, 10.004, 16.053], [0.938, 3.54, 19.846]]}, "notes_on_the_results": {"known_limit": "Where our DFT code holds a lanthanide's 4f shell in the core, it uses pslibrary's PAW files with an added f projector. That projector was set by agreement with VASP, so a repeat in VASP isn't wholly independent. "}, "run_times": ["melt and quench of 2 cells with the learned potential PET-MAD, 64 runs (168 atoms): 2,203 to 5,305 s each on 4 vCPUs (AMD EPYC, Intel Xeon).", "r²SCAN relaxation in our DFT code, 128 runs (168 atoms): 153 to 782 s each on 16 vCPUs (AMD EPYC, Intel Xeon).", "HSE06 single point in our DFT code, 4 runs (168 atoms): 536 to 917 s each on 16 vCPUs (AMD EPYC)."]}